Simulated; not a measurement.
{"formula": "Ga7AlAs8", "space_group": "F-43m", "property": "quasiparticle band gap", "method": {"name": "G₀W₀ from r²SCAN, without phonons or spin–orbit coupling, but for the values that name the coupling", "program": "dft", "known_error": "In our tests on 44 semiconductors without heavy atoms, none an oxide, G₀W₀ from r²SCAN missed the measured band gap by 0.15 eV on average, and was more often too wide."}, "notes": ["Whether the gap is direct is left open, since the calculated cell is nearly 8 copies of a smaller one, whose bands it folds together.", "For the gap with spin–orbit coupling, each band edge is moved as the coupling moves it in r²SCAN.", "The DFT code gives the quasiparticle levels, and our own scripts extrapolate them in plane waves and k-points and interpolate them onto a denser mesh of k-points."], "structure": {"cell": {"a": 11.337}, "sites": [["Ga", "4a", 0, 0, 0], ["Ga", "24g", 0.0002, 0.25, 0.25], ["Al", "4b", 0.5, 0.5, 0.5], ["As", "16e", 0.3751, 0.3751, 0.3751], ["As", "16e", 0.875, 0.875, 0.875]], "relaxed_in": "r²SCAN", "starting_structure": "an ordered model of a disordered alloy, made by putting other elements into a structure from the Materials Project or the Crystallography Open Database and relaxing it with the learned potential PET-OMat"}, "values": {"band_gap_eV": 1.55, "gap_type": null, "least_direct_gap_eV": null, "numerical_error_eV": 0.06, "quasiparticle_weight_at_valence_top": 0.78, "quasiparticle_weight_at_conduction_bottom": 0.79, "gap_between_the_same_states_in_r²SCAN_eV": 1.08, "gap_between_the_same_states_with_bare_exchange_eV": 6.1, "band_gap_with_spin_orbit_eV": 1.45}, "ground_state": {"method": "r²SCAN", "program": "dft", "energy_above_hull_meV_per_atom": 1, "band_gap_eV": 1.08, "magnetic_order": "none"}, "notes_on_the_results": {"notes": ["On 64 k-points, with the screening and the empty bands cut off at 100 eV, G₀W₀'s gap is an unconverged 1.68 eV. Extrapolating the mesh, from 27 and 64 points, changes that by +0.02 eV. Extrapolating the basis, by runs with harder PAW files and cutoffs of up to 260 eV on a coarser mesh, and by a remainder that is fitted to higher cutoffs in small cells, changes it by −0.14 eV. The numerical error is about ±0.06 eV, mostly from the basis."]}, "run_times": {"this_property": ["G₀W₀@r²SCAN quasiparticle energies with their ground state, 4 runs (16 atoms): from 11 s (1 k-point, 934 bands, 100 eV screening cutoff) to 56 s (16 k-points, 934 bands, 100 eV screening cutoff) on 4 vCPUs (AMD EPYC), summing to 2.2 min.", "G₀W₀@r²SCAN quasiparticle energies with their ground state, 2 runs (16 atoms): 26 s (3×3×3 k-mesh, 934 bands, 100 eV screening cutoff) and 34 s (1 k-point, 3,607 bands, 260 eV screening cutoff) on 16 vCPUs (AMD EPYC).", "G₀W₀@r²SCAN quasiparticle energies with their ground state (16 atoms, 4×4×4 k-mesh, 934 bands, 100 eV screening cutoff): 1.8 min on 60 vCPUs (Intel Xeon).", "r²SCAN single point with band energies, 2 runs (16 atoms, 3×3×3 k-mesh): 11 s (bands at 4 k-points) and 11 s (bands at 3 k-points) on 4 vCPUs (AMD EPYC).", "r²SCAN+SOC single point with band energies (16 atoms, 3×3×3 k-mesh, with a search for the band edges over many further k-points): 16 s on 16 vCPUs (AMD EPYC).", "Together these used 2.3 vCPU-hours."]}}